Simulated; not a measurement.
{"formula": "Li4MgCo3O8", "space_group": "C2/m", "property": "orbital make-up of the electronic states", "method": {"name": "r²SCAN+U (U = 2.3 eV on Co), with Löwdin's projections of the states", "program": "our DFT code", "known_error": "In our tests on eleven compounds of Cr to Ni, VASP's U, which acts on other orbitals than our DFT code's, gave the d states 1 to 9 points more of the valence edge, in one made the lowest empty state another band's, and moved the d states' centre up by up to 0.4 eV and the anion's p down by up to 0.6 in the five where those were compared, while another choice of orbitals often changes a share by 10 to 60% of itself."}, "notes": ["Our DFT code projects the states on free atoms' orbitals, made orthogonal by Löwdin's method, and our own script averages over energy, so counts and shares are approximate.", "A shell's centre is the mean energy of the middle 80% of its filled states, over all its element's atoms, and its marks are the means around their 10% and 90% points. Its count includes its share of the bonds, so a formally empty shell has one too.", "What a shell has below the lowest energy that is counted, as in the 2s bands of N, O and F, is left out, so its count can be short.", "Energies are from the valence-band top, and states are counted down to −12 eV. A shell may have gaps between its marks, so its centre is a mean and needn't be a level. Weight in a distant band can pull a mark far out, and the centre too.", "The U lowers the filled states of the shell that it acts on and raises the empty ones, so these figures depend on its size.", "The shares of the highest filled and the lowest empty state are means over any states that are degenerate with them. Those within 0.3 eV can differ, since a flatter band nearby can outweigh that state.", "The rest of the states lies in shells that aren't named, such as most elements' outer s, or in no orbital, as between the atoms. Most metals' empty p shells aren't projected on, so their neighbours' counts and shares take in part of that weight.", "The remaining notes are on the crystal's structure and ground state.", "In our tests on oxides, the gap in r²SCAN with a U missed measured ones by 0.5 eV on average, and was about as often too wide as too narrow.", "r²SCAN+U can choose the wrong magnetic order, or give one to a crystal that really has none.", "With a U, an order of the d orbitals can distort a crystal far more than it really does."], "caution": "The crystal's structure or ground state is in some doubt; see the notes after the results.", "values": {"filled_shells": {"Co 3d": {"electrons_per_atom": 7.1, "centre_eV": -2.78, "lower_mark_eV": -5.8, "upper_mark_eV": -0.6}, "O 2p": {"electrons_per_atom": 5.1, "centre_eV": -3.2, "lower_mark_eV": -5.7, "upper_mark_eV": -0.9}}, "shares_within_0.3_eV_of_the_valence_band_top_percent": {"O 2p": 51, "Co 3d": 47, "the rest": 2}, "shares_within_0.3_eV_of_the_conduction_band_bottom_percent": {"Co 3d": 70, "O 2p": 26, "the rest": 3}, "shares_of_the_highest_filled_state_percent": {"Co 3d": 53, "O 2p": 46, "the rest": 1}, "shares_of_the_lowest_empty_state_percent": {"Co 3d": 76, "O 2p": 22, "the rest": 3}}, "structure": {"cell": {"a": 9.809, "b": 5.669, "c": 5.713, "beta": 124.71}, "sites": [["Li", "2a", 0, 0, 0], ["Li", "2b", 0, 0.5, 0], ["Li", "4e", 0.25, 0.25, 0], ["Mg", "2c", 0, 0, 0.5], ["Co", "2d", 0, 0.5, 0.5], ["Co", "4f", 0.25, 0.25, 0.5], ["O", "4i", 0.2478, 0, 0.7262], ["O", "4i", 0.261, 0, 0.2818], ["O", "8j", 0.0118, 0.2657, 0.2793]], "relaxed_in": "r²SCAN+U (U = 2.3 eV on Co)", "starting_structure": "a calculated one from the Materials Project"}, "ground_state": {"method": "r²SCAN+U", "program": "our DFT code", "energy_above_hull_meV_per_atom": 21, "magnetic_order": "antiferromagnetic"}, "notes_on_the_results": {"notes": ["The remaining notes are on the crystal's structure and ground state.", "The crystal's structure is within 0.1 Å of space group R-3m.", "The crystal's relaxation began in space group R-3m with 16 atoms in the primitive cell, and didn't keep that symmetry.", "The electrons with a U may settle in several states, and this is the lowest that a search found in this cell."]}, "run_times": {"this_property": ["Our DFT code, r²SCAN+U single point with density of states (32 atoms, 75 k-points, 700-point k-mesh for the density of states, spin-polarised): 6.4 min on 16 vCPUs (Intel Xeon)."]}}